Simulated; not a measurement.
{"formula": "CaAg2F8", "space_group": "C2/c", "property": "refractive index and optical absorption", "method": {"name": "r²SCAN by independent particles, moved to HSE06's gap, without excitons, local fields, phonons or spin–orbit coupling", "program": "dft", "known_error": "In our tests on 54 crystals with direct gaps over 1.2 eV, it missed the refractive index measured below the gap by 3% on average, while Abbe numbers were about a quarter too high, and absorption near the edge was often only half the measured."}, "notes": ["If this gap lies between the filled and the empty d levels of Ag, excitations within that shell can absorb light far below it.", "The onsets share the error of HSE06's gap. In our one test on a compound with trivalent Cu, Ag or Au, the mixed-valent AgO, HSE06's gap was a few tenths of an eV narrower than the measured one, though it often overstates other metals' gaps between d levels.", "The remaining notes are on the crystal's structure and ground state.", "In our tests on oxides and fluorides of Cu or Ag that is beyond divalent, the gap in r²SCAN was typically 45 to 65% narrower than HSE06's, which may itself be too wide."], "caution": "The crystal's structure or ground state is in some doubt; see the notes after the results.", "structure": {"cell": {"a": 6.049, "b": 11.323, "c": 10.384, "beta": 96.39}, "sites": [["Ag", "8f", 0.1796, 0.1095, 0.0771], ["Ca", "4e", 0, 0.8501, 0.25], ["F", "8f", 0.1652, 0.0216, 0.9168], ["F", "8f", 0.032, 0.2327, 0.9687], ["F", "8f", 0.2737, 0.2943, 0.7685], ["F", "8f", 0.281, 0.0281, 0.6745]], "relaxed_in": "r²SCAN", "starting_structure": "a calculated one from the Alexandria database"}, "values": {"refractive_index_at_long_wavelengths": 1.67, "electronic_permittivity": 2.78, "refractive_index_at_589_nm": 1.72, "refractive_index_at_589_nm_by_polarisation": {"at 11° from a": 1.44, "along b": 1.8, "at 17° from c": 1.88}, "birefringence_at_long_wavelengths": 0.378, "birefringence_at_589_nm": 0.435, "abbe_number": 16, "onset_of_direct_absorption_at_1_per_μm_eV": 3.57, "onset_above_band_gap_eV": 0.07, "onset_of_direct_absorption_at_10_per_μm_eV": 3.7, "direct_absorption_at_589_nm_per_μm": 0, "efficiency_of_an_ideal_solar_cell_0.5_μm_thick_by_direct_absorption_percent": 1.0}, "ground_state": {"method": "r²SCAN", "program": "dft", "energy_above_hull_meV_per_atom": 55, "magnetic_order": "none"}, "notes_on_the_results": {"notes": ["Every transition is moved up by 1.65 eV, which makes the least direct gap 3.51 eV, as in HSE06. That is also its band gap, to within 0.02 eV.", "The transition across r²SCAN's least direct gap, at Γ, is forbidden or nearly so: its Kane energy 2|p|²/m is under 0.01 eV. The first transition at that point whose mean Kane energy is 1 eV or more lies 2.66 eV higher.", "Some polarisation reaches 1 per μm at 3.55 eV, and at 3.66 eV all of them do, a spread of 0.10 eV. The first polarisation lies at 26° from c and the last at 33° from a, 77° apart.", "Up to 11 eV, the mean ε₂, smoothed by 0.1 eV, has peaks of 1.0 at 3.8 eV, 1.4 at 4.2 eV, 3.0 at 5.3 eV and 8.3 at 6.4 eV.", "In hindsight, the test on AgO probably shows no error of HSE06's.", "The remaining notes are on the crystal's structure and ground state.", "The crystal's relaxation moved far from the starting structure.", "The crystal lies 55 meV per atom above another structure of this formula, one built by analogy with a form of HgAu₂F₈, in space group P4/mcc."]}, "run_times": {"this_property": ["HSE06 single point with band energies (22 atoms, 30 k-points, bands at 8 k-points): 56 s on 16 vCPUs (Intel Xeon).", "r²SCAN single point with independent-particle optics (22 atoms, 48 k-points, 187 bands, k·p interpolation between the k-points): 2.5 min on 4 vCPUs (Intel Xeon).", "r²SCAN single point with independent-particle optics (22 atoms, 48 k-points, 1 k-point for the optics, 43 empty bands): 58 s on 4 vCPUs (Intel Xeon).", "Together these used 29 vCPU-minutes."]}}